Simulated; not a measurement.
{"formula": "Sc3CSe", "space_group": "Cmcm", "property": "electron–phonon coupling and superconductivity", "method": {"name": "An attempt at harmonic phonons and their coupling to the electrons by linear response in r²SCAN, without spin–orbit coupling, and then at the isotropic Eliashberg equations, with an assumed μ* of 0.13, the conventional value (arXiv:cond-mat/9604124), which we take at the phonons' root mean square energy", "program": "dft", "known_error": "In our tests on 39 superconductors it gave 0.3 to 5.5 times the measured transition temperature, and typically 1.3 times, on 20 its λ was typically 1.5 times the value inferred from experiment, and a few metals that hardly superconduct, or don't, got transitions of up to 12 K."}, "notes": ["The DFT code relaxed the crystal again in r²SCAN, where its volume is the same. Linear response gave its harmonic phonons and their coupling to the electrons, on a mesh that stands for a supercell 11 Å wide. The electrons' smearing of 0.4 eV, with which the phonons were calculated, can hide a weak charge-density wave. For the sums over the Fermi surface, the phonons and their coupling were interpolated onto a much denser mesh."], "caution": "Some of these results are doubtful; see the notes after them.", "structure": {"cell": {"a": 3.519, "b": 11.265, "c": 8.697}, "sites": [["Sc", "4c", 0, 0.0574, 0.25], ["Sc", "8f", 0, 0.3748, 0.0498], ["C", "4a", 0, 0, 0], ["Se", "4c", 0, 0.7468, 0.25]], "relaxed_in": "r²SCAN", "starting_structure": "a guess, made by putting other elements into another crystal's structure, and relaxing or resizing it with learned potentials"}, "values": {"electron_phonon_coupling_lambda": null, "superconducting_temperature_K": null}, "ground_state": {"method": "r²SCAN", "program": "dft", "energy_above_hull_meV_per_atom": 18, "magnetic_order": "ferromagnetic", "kind_of_order_is_decided_in_this_method": false}, "notes_on_the_results": {"notes": ["No value is given. The ground state has moments, which a run in PBEsol didn't keep, and this calculation is of the crystal without them.", "The run's numbers follow all the same. They may be far off.", "Coupling: λ = 0.33, with 0.58 states per eV per atom at r²SCAN's Fermi level. The phonons that couple have a logarithmic mean of 24.0 meV and a root mean square of 31.4 meV, so λ⟨ω²⟩ = 324 meV². That product goes inversely as the mass of the atoms that move, so it weighs light atoms most, and compares the strength of scattering only between crystals of like masses. The highest phonon is 67.2 meV.", "Phonons under 24.0 meV give half of λ. By wavevector, the 42% of the zone that couples most strongly gives half. The three lowest of the 30 branches give 17%. By the atoms that move, Sc gives 0.19, C gives 0.05 and Se gives 0.09.", "Transition: the isotropic Eliashberg equations give none down to 0.1 K with an assumed repulsion of μ* = 0.13, and 0.27 K with 0.10.", "The coupling makes the electrons 1 + λ = 1.33 times as heavy, and with that their heat capacity over the temperature is γ = 9.12 mJ/(mol K²) per formula unit. The bands alone give a plasma energy of E = 2.4 eV and a Fermi speed of v = 0.26 × 10⁶ m/s, in the mean over directions. With no isotropic transition, no gap, penetration depth or coherence length is given.", "With an eighth of the points on the mesh for the Fermi surface, λ comes out 1% higher. The full mesh's density of states is within 3% of the converged one. The phonons' own mesh wasn't refined. At q = (0, 0, 0.5), q = (0, 1, 0), q = (0.5, 0.5, 0) and q = (0.5, 0.5, 0.5) in the reciprocal axes of the cell that is given, where a distortion would double the primitive cell, the phonons are merely interpolated, so an instability there could be missed.", "The remaining notes are on the crystal's structure and ground state.", "The magnetic order is undecided, since the lowest states are too close to rank with confidence. DFT often gives a metal weak moments that the real one lacks, so this one's may not be real."]}, "run_times": {"this_property": ["r²SCAN single point, 2 runs (10 atoms): 9 s (81 k-points) and 48 s (576 k-points) on 4 vCPUs (Intel Xeon).", "r²SCAN relaxation (10 atoms, 288 k-points, 5 steps): 27 s on 16 vCPUs (Intel Xeon).", "r²SCAN DFPT electron–phonon coupling with its ground state, Boltzmann resistivity and Eliashberg equations (10 atoms, 270 k-points, 10-point q-mesh, 5,120-point fine k- and q-mesh): 64 min on 60 vCPUs (Intel Xeon).", "Together these used 64 vCPU-hours."]}}